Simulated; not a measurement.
{"formula": "TiTa3N4", "space_group": "Pm-3m", "property": "phonon spectrum", "method": {"name": "harmonic phonons by finite displacements in r²SCAN", "program": "Our DFT code for the forces and phonopy 4.13 for the interpolation, with our own scripts for the force constants and sums", "known_error": "In our tests of r²SCAN, 11 of 136 crystals with a measured structure had an imaginary mode, and in 7 crystals whose lowest mode was at 20i to 73i cm⁻¹, VASP's lay within 9 cm⁻¹ of it."}, "notes": ["The force constants are from frozen waves at 5 distinct wavevectors, on a superlattice that is at least 12 Å across.", "The electrons are smeared by 0.15 eV, which weakens any anomaly that comes from the Fermi surface.", "The zone's boundary is listed only where a wave doubles the cell.", "In a metal an imaginary mode can depend on the functional: in our test on a compound without moments, one of about 70i cm⁻¹ in r²SCAN was a real 75 in PBEsol.", "The k-points can move a metal's low modes far: in our tests a denser mesh raised one by half in one metal, and made a large imaginary one real in another.", "The dispersion's lines are in the reciprocal axes of the conventional cell, and run from Γ up to the wave that doubles the primitive cell. A point with * is interpolated, which is least sure for the lowest branches, and can make a real mode imaginary.", "A negative frequency is an imaginary one.", "The values leave out spin–orbit coupling."], "caution": "Some of these results are doubtful; see the notes after them.", "structure": {"cell": {"a": 4.361}, "sites": [["Ti", "1a", 0, 0, 0], ["Ta", "3c", 0, 0.5, 0.5], ["N", "1b", 0.5, 0.5, 0.5], ["N", "3d", 0.5, 0, 0]], "relaxed_in": "r²SCAN", "starting_structure": "an ordered model of a disordered alloy, made by putting other elements into a structure from the Materials Project or the Crystallography Open Database and relaxing it with the learned potential PET-OMat"}, "values": {"has_imaginary_modes": true, "most_imaginary_frequency_cm-1": -203, "most_imaginary_at": "Γ", "highest_frequency_cm-1": 629, "optical_frequencies_at_gamma_cm-1": [-203, -203, -203, 60, 60, 60, 105, 105, 105, 438, 438, 438, 470, 470, 470, 483, 483, 483, 494, 494, 494], "frequencies_at_zone_boundary_cm-1": {"X": [-123, -123, 47, 47, 83, 83, 132, 132, 134, 138, 151, 211, 453, 453, 461, 461, 468, 468, 476, 476, 515, 611, 617, 629], "M": [51, 90, 90, 99, 116, 116, 123, 130, 137, 173, 174, 174, 446, 454, 465, 465, 486, 502, 569, 569, 585, 610, 617, 617], "R": [77, 77, 77, 103, 103, 116, 116, 116, 123, 123, 123, 133, 460, 484, 484, 534, 534, 534, 589, 589, 589, 607, 607, 607]}, "dispersion_cm-1": {"(ζ, 0, 0)": {"ζ = 0": [-203, -203, -203, 0, 0, 0, 60, 60, 60, 105, 105, 105, 438, 438, 438, 470, 470, 470, 483, 483, 483, 494, 494, 494], "ζ = 1/8*": [-193, -193, -184, 46, 46, 50, 50, 59, 62, 96, 96, 101, 441, 441, 463, 468, 468, 480, 480, 491, 491, 491, 502, 515], "ζ = 1/4*": [-167, -167, -122, -14, -14, 58, 58, 84, 100, 109, 109, 130, 447, 447, 465, 465, 473, 473, 485, 485, 497, 540, 558, 562], "ζ = 3/8*": [-136, -136, 26, 26, 68, 68, 85, 121, 129, 129, 138, 183, 451, 451, 462, 462, 469, 469, 479, 479, 512, 590, 602, 611], "ζ = 1/2": [-123, -123, 47, 47, 83, 83, 132, 132, 134, 138, 151, 211, 453, 453, 461, 461, 468, 468, 476, 476, 515, 611, 617, 629]}, "(ζ, ζ, 0)": {"ζ = 0": [-203, -203, -203, 0, 0, 0, 60, 60, 60, 105, 105, 105, 438, 438, 438, 470, 470, 470, 483, 483, 483, 494, 494, 494], "ζ = 1/8*": [-184, -176, -175, 30, 44, 51, 54, 59, 69, 78, 94, 114, 444, 464, 465, 467, 478, 487, 488, 491, 499, 500, 512, 513], "ζ = 1/4*": [-139, -106, -102, -35, -33, 47, 54, 60, 94, 103, 135, 160, 449, 460, 472, 476, 487, 492, 525, 540, 546, 552, 555, 555], "ζ = 3/8*": [-77, 62, 79, 86, 91, 92, 97, 103, 123, 138, 160, 175, 447, 455, 467, 469, 489, 502, 557, 565, 577, 592, 600, 603], "ζ = 1/2": [51, 90, 90, 99, 116, 116, 123, 130, 137, 173, 174, 174, 446, 454, 465, 465, 486, 502, 569, 569, 585, 610, 617, 617]}, "(ζ, ζ, ζ)": {"ζ = 0": [-203, -203, -203, 0, 0, 0, 60, 60, 60, 105, 105, 105, 438, 438, 438, 470, 470, 470, 483, 483, 483, 494, 494, 494], "ζ = 1/8*": [-170, -167, -167, -1, 21, 21, 46, 46, 79, 79, 85, 134, 464, 464, 466, 485, 485, 492, 498, 498, 500, 508, 510, 510], "ζ = 1/4": [-103, -103, -100, -74, -74, -48, 61, 61, 105, 107, 107, 182, 476, 483, 483, 515, 515, 539, 541, 545, 545, 549, 552, 552], "ζ = 3/8*": [50, 50, 51, 79, 79, 86, 86, 87, 109, 109, 119, 159, 467, 486, 486, 531, 531, 545, 574, 578, 578, 591, 592, 592], "ζ = 1/2": [77, 77, 77, 103, 103, 116, 116, 116, 123, 123, 123, 133, 460, 484, 484, 534, 534, 534, 589, 589, 589, 607, 607, 607]}}, "density_of_states": {"bin_width_cm-1": 40, "percent_of_modes": [3, 9, 15, 8, 3, 0, 0, 0, 0, 0, 0, 12, 16, 9, 9, 5], "percent_imaginary": 11.7}, "mean_frequency_cm-1": null, "zero_point_energy_meV_per_atom": null, "vibrational_entropy_J_per_K_mol_atoms": null, "isochoric_heat_capacity_J_per_K_mol_atoms": null}, "ground_state": {"method": "r²SCAN", "program": "our DFT code", "energy_above_hull_meV_per_atom": 265, "magnetic_order": "none"}, "notes_on_the_results": {"notes": ["The imaginary modes weren't calculated again with more k-points, although too few can make one where the bands are steep.", "There are imaginary modes at 3 of the 5 wavevectors that were calculated. The lowest calculated mode is 203i cm⁻¹ at Γ. It has 70% of its kinetic energy on Ta, 18% on N and 12% on Ti. N moves furthest. So the crystal, as calculated, would distort at 0 K, unless zero-point motion prevents it. Heat can make such a structure stable, which harmonic phonons can't show.", "The sums over the modes don't count as values, since they need every mode to be real. With every imaginary mode, which is 11.7% of all, taken as a real one of the same size, the sums over the zone give a mean frequency of 308 cm⁻¹, a zero-point energy of 57.3 meV per atom, and at 298 K an entropy of 27.8 and a heat capacity of 19.8 J/(K·mol of atoms). The lowest gap in the spectrum runs from 211 to 438 cm⁻¹."]}, "run_times": {"this_property": ["Our DFT code, r²SCAN single point (8 atoms, 1,024 k-points): 10 s on 4 vCPUs (AMD EPYC).", "Our DFT code, r²SCAN single point, 13 runs: from 14 s (8 atoms, 1,024 k-points) to 87 s (32 atoms, 256 k-points) on 16 vCPUs (AMD EPYC), summing to 8.2 min.", "phonopy, phonon spectrum and thermal properties from given force constants (8 atoms): 2 s on 4 vCPUs (AMD EPYC).", "phonopy, phonon density of states from given force constants (8 atoms): 2 s on 4 vCPUs (AMD EPYC).", "phonopy, phonon dispersion from given force constants (8 atoms): 2 s on 4 vCPUs (AMD EPYC).", "Together these used 2.2 vCPU-hours."]}}